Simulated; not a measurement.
{"formula": "BaAgP3O9", "space_group": "P2_12_12_1", "property": "point defect", "of": {"defect": "O vacancy", "site": ["O", "4a", 0.1886, 0.6994, 0.1287]}, "method": {"name": "DD-RSH-CAM supercell at one k-point, with the atoms held where r²SCAN left them after a search in PBEsol, and corrected for its size", "program": "VASP 6.6.1, with our DFT code for the band gap and the permittivities, and pydefect 0.10.1 for the correction", "known_error": "Seven anion vacancies' levels were 0.2 eV from measured ones on average."}, "notes": ["In our tests on nine oxides of Zn, Cd or main-group metals, DD-RSH-CAM's gap was always wider than the measured one, by 0.7 eV on average. So this gap may be too wide, and levels may lie nearer one edge or both than is given.", "The remaining notes are on the crystal's structure and ground state.", "r²SCAN puts Cu's and Ag's filled d levels too high, so such a compound's gap is typically 0.8 to 1.5 eV too narrow, and can close."], "caution": "Some of these results are doubtful; see the notes after them.", "structure": {"cell": {"a": 5.91, "b": 11.113, "c": 12.358}, "sites": [["Ag", "4a", 0.1029, 0.0166, 0.3665], ["Ba", "4a", 0.0958, 0.3904, 0.4187], ["P", "4a", 0.0896, 0.2956, 0.6854], ["P", "4a", 0.1055, 0.6537, 0.6432], ["P", "4a", 0.1113, 0.9138, 0.6317], ["O", "4a", -0.0075, 0.0627, 0.9308], ["O", "4a", 0.0139, 1.001, 0.5526], ["O", "4a", 0.0837, 0.1797, 0.763], ["O", "4a", 0.0766, 0.4021, 0.7732], ["O", "4a", 0.1062, 0.7815, 0.5806], ["O", "4a", 0.1154, 0.7979, 0.886], ["O", "4a", 0.1633, 0.0587, 0.1796], ["O", "4a", 0.1733, 0.3673, 0.1978], ["O", "4a", 0.1886, 0.6994, 0.1287]], "relaxed_in": "r²SCAN", "starting_structure": "a measured one from the Crystallography Open Database"}, "values": {"host_band_gap_eV": 8.04, "stable_charges": [0], "further_charges_may_be_stable": true, "transition_levels": []}, "ground_state": {"method": "r²SCAN", "program": "our DFT code", "energy_above_hull_meV_per_atom": 0, "magnetic_order": "none"}, "notes_on_the_results": {"notes": ["Charges from +2 to 0 were calculated, in a supercell of 112 atoms whose images lie 11.8 Å apart. There, at one mean-value k-point, away from Γ, VASP relaxed six defect structures with PBEsol, and then, with r²SCAN, the best at each charge that the defect held. A relaxation stops, often at its first step in the second functional, once it is predicted to gain under 4 meV more in the first or 8 meV in the second, and that gain is counted. One that runs out of steps may have up to 50 meV left. The size correction (after Kumagai and Oba) uses a static permittivity of 6.3 to 7.2 by axis. Of two sites it is on the one that is lowest at a charge of +2, by 0.06 eV in PBEsol. Its other charges were started only there, and on another site its levels may differ. Of the nine sites that O has, only three were calculated.", "VASP then ran DD-RSH-CAM on one of the defect's structures and on the perfect cell, with the atoms held. Those are the states that were stable in r²SCAN or might become so, and the hybrid hasn't tested any other charge. The valence-band top is the perfect cell's highest level, moved by r²SCAN's step from its k-point to the true top, and the gap of 8.0 eV is DD-RSH-CAM's by our DFT code. DD-RSH-CAM's share of exact exchange falls from 100% at short range to 37% at long range, which is the inverse of the crystal's electronic permittivity, and is half way between at 0.3 Å.", "The defect is neutral at every Fermi level, with no level found in the gap. No positive state was found to be stable in the gap. No negative state was found to be stable in the gap.", "Counting from the valence-band top, the study from r²SCAN's energies, in HSE06's gap of 5.1 eV, has no level in the gap.", "At a charge of 0, its nearest P (at first 1.49 Å away) moves about 0.25 Å inwards.", "At a charge of 0, DD-RSH-CAM leaves a force of 1.8 eV/Å, net of any in the perfect cell, on an atom, so that state might gain up to some tenths of an eV by relaxing.", "It didn't settle on every site, so a lower one may have been missed. No run was made at a negative charge, since the search stops where PBEsol shows no level of the defect's own for more electrons, so such a state isn't ruled out.", "The study in r²SCAN has these doubts, which the hybrid hasn't tested. At a charge of +2, the P that has lost its O may regain a fourth bond by sharing an anion from nearby. Two thirds of such vacancies relaxed to that form in our runs, but no starting structure had it, and this one may have missed it. Of eight that missed it and were repeated in a larger supercell, two reached it there, in zircon-type YVO₄ and ScVO₄, and their energies fell by 1.7 and 1.0 eV. So here the energy at +2 may be too high, and a level too low or missing."]}, "run_times": {"this_property": ["Our DFT code, r²SCAN DFPT permittivity and Born charges with their ground state (56 atoms, 12 k-points, further k-points of its own for the field's response): 79 s on 16 vCPUs (AMD EPYC).", "Our DFT code, RPA@r²SCAN dielectric matrix at one q-point with its ground state (56 atoms, 2 k-points, 3,386 empty bands, 100 eV screening cutoff): 6.4 min on 16 vCPUs (AMD EPYC).", "Our DFT code, DD-RSH-CAM single point (56 atoms, 8 k-points): 4.7 min on 32 vCPUs (AMD EPYC).", "Our DFT code, DD-RSH-CAM's screened stand-in single point with band energies (56 atoms, 8 k-points, bands at 1 k-point): 5.7 min on 32 vCPUs (AMD EPYC).", "Our DFT code, r²SCAN single point (56 atoms, 12 k-points): 60 s on 4 vCPUs (AMD EPYC).", "Our DFT code, HSE06 single point with band energies (56 atoms, 8 k-points, bands at 1 k-point): 4.8 min on 32 vCPUs (AMD EPYC).", "Our DFT code, r²SCAN single point with band energies (56 atoms, 45 k-points, bands at 4 k-points): 41 s on 16 vCPUs (AMD EPYC).", "Our DFT code, r²SCAN DFPT Γ-point phonons, permittivity and Born charges with their ground state (56 atoms, 12 k-points, further k-points of its own for the field's response): 6.8 min on 16 vCPUs (AMD EPYC).", "pydefect, finite-size charge corrections, 4 runs: 3 s each on 4 vCPUs (AMD EPYC), summing to 12 s.", "Its runs, timed or not, include those on the perfect crystal, and the semilocal search for the defect's structures."]}}